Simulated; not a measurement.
{"step": "CH2CHCH2* → CH2CHCH* + H*", "face": "TiN(100)", "about": "Part of a network of reactions for the thermal atomic layer deposition of TiN on itself. The slab was cut from the crystal at rev-vdW-DF2's lattice (a = 4.230 Å), and is 6.4 Å thick, with its lowest 50% of atoms held and N and Ti outermost. In rev-vdW-DF2 it had the lowest surface energy of 6 endings with the film's own formula, of 6 low-index faces that aren't polar, each in its smallest cell. In rev-vdW-DF2's tests of this slab with Cl, CO and an adatom, a finer k-mesh than the energies' moved an energy of adsorption by up to 0.03 eV (1.4%), a wider cell (where the site was the same) by 0.010 eV (0.5%), and more held layers by 0.12 eV (6.2%), where the percentages are of those energies' mean size. Its low work function can bring the program's warning of density in the vacuum, but 7.5 Å more vacuum moved the energies of NH₃, NH₂ and Br by under 0.001 eV (0.1% of their binding). Vibrations are taken on a rigid slab, so by the reduced mass the stretch of a bond to one of its N, other than H's, can be a quarter or more too low.", "method": "Plane-wave PAW DFT in our DFT code. rev-vdW-DF2 made the structures and vibrations, from starts that learned potentials proposed, and r²SCAN+rVV10, optB88-vdW and RPBE are single points on those structures. optB88-vdW is close kin to rev-vdW-DF2, so their agreement shows little, and RPBE has no dispersion, so it binds large fragments too weakly. A star marks what is adsorbed. Each fragment is alone in its cell on a clean face, where a film that grows is crowded and rough. Energies are electronic, with no zero-point energy unless they say so. The slab is Ti48N48, with its lowest 48 atoms held, in a cell of 1.07 nm² by 22.5 Å, with a dipole correction. Its k-mesh is 2×2 shifted for structures and 3×3 for energies, which are extrapolated from a Gaussian smearing of 0.2 eV. Each energy had a search for lower electronic states. rev-vdW-DF2's also tested for a magnet, and the other methods have spin only where it found one. Wavenumbers are with the slab held still, so by the reduced mass the stretch of a bond to one of its atoms is too low, by up to about half where that atom is much the lighter. Reactants and products are each at their lowest found, and apart, from runs that aren't among those timed here. Atoms count as bonded within 1.22 times the sum of their covalent radii plus 0.1 Å, and hollows of different stacking aren't told apart.", "search": "The learned potential PET-MAD began 18 scans and 40 guesses with the bonds half made, and refined the lowest, which it also tried at 24 other places. Another learned potential climbed from 32 copies of the lowest tops. DFT tried 2 of the lowest paths, and a lower one may exist. Moves between sites and conformers are taken to be faster than the step. One calculator jumped between all these structures, which is the likely cause of any warning on its trajectory's energy.", "known_errors": ["Against 15 barriers of small molecules on Ru, Rh, Ir and NiAl, derived from measurements (three are those of functionals that match molecular beams, one of them RPBE), the mean absolute error was 0.41 eV (46% of the mean size) in rev-vdW-DF2, 0.50 (55%) in r²SCAN+rVV10, 0.35 (39%) in optB88-vdW and 0.16 (18%) in RPBE. On average rev-vdW-DF2 put the 7 from the gas 0.56 eV (77%) too low, the 5 splittings on the surface 0.29 eV (31%) too low and the 3 recombinations 0.28 eV (22%) too high. In rev-vdW-DF2, 29 differences between them of over 0.2 eV (0.87 on average) were 58% off, and 86% had the right sign. So rev-vdW-DF2 missed our pass mark (0.2 eV and 25%, with differences under 50% off and 85% right in sign). RPBE met it. Trends between faces are barely tested. No measured case had a halogen, a precursor or a large ligand, or was on Mo or a silicide.", "A random 162 steps were searched again on PET-MAD alone, about three times as hard and from another seed. In rev-vdW-DF2 its top was over 0.1 eV lower (about 14% of a typical barrier) in 24, and that much higher in 11. Only 10 of the lower ones were converged saddles that lead to the products, and those were at most 0.5 eV lower.", "As a test of the program alone, VASP made r²SCAN+rVV10 single points on the same structures for 1099 steps of smaller fragments without spin. Its barriers differed from our DFT code's by a mean 0.004 eV (0.6% of their mean size), and by at most 0.03."], "outcome": "The top is a saddle that was converged on DFT's forces, with a negative curvature along its mode. DFT relaxations from its two sides gave the structures before and after it. Those could stop at 0.05 eV/Å, so either may be a shelf and no true minimum.", "top_above_the_reactants_eV": {"rev-vdW-DF2": 1.94, "r²SCAN+rVV10": 1.95, "optB88-vdW": 2.0, "RPBE": 1.96, "range": "0.06 eV, 3% of their mean size (0.06 eV without RPBE)"}, "reaction_energy_eV": {"rev-vdW-DF2": 1.73, "r²SCAN+rVV10": 1.52, "optB88-vdW": 1.61, "RPBE": 1.57, "range": "0.21 eV, 13% of their mean size (0.21 eV without RPBE)", "signs": "agree"}, "rates": {"about": "By transition-state theory, at kT/h over the highest in free energy of the top and the two sides, with no tunnelling, diffusion or count of equivalent paths. Where two fragments meet, a constant is per site, and is to be multiplied by both coverages. The adsorbate's atoms vibrate harmonically on a rigid slab, with imaginary modes and those under 50 cm⁻¹ raised to that, which understates the entropy of what is loosely bound.", "°C": [200, 300, 400], "forward": {"rev-vdW-DF2_zero_point_change_to_the_top_eV": -0.18, "rev-vdW-DF2_prefactor_over_the_top_at_300_°C_per_s": "3.7e+12", "log10_rate_constant_per_s": {"rev-vdW-DF2": [-6.2, -2.9, -0.6], "r²SCAN+rVV10": [-6.4, -3.1, -0.7], "optB88-vdW": [-6.9, -3.5, -1.1], "RPBE": [-6.5, -3.2, -0.8], "range": [0.7, 0.6, 0.5], "range_without_RPBE": [0.7, 0.6, 0.5]}}, "backward": {"rev-vdW-DF2_zero_point_change_to_the_top_eV": 0.03, "rev-vdW-DF2_prefactor_over_the_top_at_300_°C_per_s": "1.3e+12", "log10_rate_constant_per_s": {"rev-vdW-DF2": [9.6, 10.0, 10.3], "r²SCAN+rVV10": [7.2, 8.1, 8.7], "optB88-vdW": [7.6, 8.4, 8.9], "RPBE": [7.6, 8.4, 8.9], "range": [2.4, 1.9, 1.6], "range_without_RPBE": [2.4, 1.9, 1.6]}}}, "in_rev-vdW-DF2": {"apart": {"CH2CHCH2*": "C to 1 Ti (×2)", "CH2CHCH*": "C to 1 Ti (×2)", "H*": "H to 1 Ti"}, "along_the_path": {"before": {"eV_against_the_top_on_the_structures_mesh": -1.94, "parting_C6–H8_Å": 1.09, "bonded": "C to 1 Ti (×2)"}, "top": {"eV_against_the_top_on_the_structures_mesh": 0.0, "parting_C6–H8_Å": 1.5, "bonded": "C to 1 Ti (×2); H to 1 N and 1 Ti"}, "after": {"eV_against_the_top_on_the_structures_mesh": -0.08, "parting_C6–H8_Å": 1.94, "bonded": "C to 1 Ti (×2); H to 1 N"}}, "at_the_top": {"bonds_to_the_slab_Å": {"C1–Ti(s)": [2.25], "C6–Ti(s)": [2.25], "H8–N(s)": [1.22], "H8–Ti(s)": [1.99]}, "own_bonds_Å": {"C1–H2": 1.11, "C1–H3": 1.1, "C1–C4": 1.47, "C4–H5": 1.1, "C4–C6": 1.37, "C6–H7": 1.1}, "bader_charge_e": -0.59, "bader_charges_e": {"C1": -0.34, "H2": -0.02, "H3": -0.03, "C4": -0.04, "H5": -0.01, "C6": -0.48, "H7": -0.02, "H8": 0.34}, "work_function_eV": {"clean": 3.17, "with_it": 3.66}, "d_band_centre_of_the_bonded_atoms_when_clean_eV": 0.79, "largest_move_of_a_slab_atom_Å": 0.21, "wavenumbers_cm-1": "856i 103 144 188 298 334 400 467 594 672 860 950 984 1026 1089 1158 1271 1344 1369 1485 2878 2914 2961 2979", "structure_Å": "C1 0.00 0.00 2.28; H2 0.91 -0.63 2.25; H3 0.24 0.89 2.88; C4 -1.11 -0.78 2.85; H5 -1.37 -0.58 3.91; C6 -1.86 -1.69 2.16; H7 -2.67 -2.18 2.71; H8 -2.10 -0.70 1.06; Ti(s) 0.05 0.29 0.04; Ti(s) -1.64 -2.33 0.02; N(s) -2.11 -0.12 -0.01"}}, "run_times": ["a search for a fragment's poses with the learned potential PET-MAD (104 atoms): 360 s on 16 vCPUs (AMD EPYC).", "a search for a step's saddles with the learned potential PET-MAD (104 atoms): 644 s on 16 vCPUs (AMD EPYC).", "rev-vdW-DF2 search for a saddle and its ends in our DFT code, with the learned potential PET-MAD choosing the steps (104 atoms): 1,191 s on 16 vCPUs (Intel Xeon).", "rev-vdW-DF2 relaxation of a slab in our DFT code (96 atoms): 72 s on 16 vCPUs (Intel Xeon).", "rev-vdW-DF2 single point on a slab in our DFT code, with a search for lower electronic states, 3 runs (96 to 104 atoms): 50 to 317 s each on 16 vCPUs (AMD EPYC, Intel Xeon).", "r²SCAN+rVV10 single point on a slab in our DFT code, with a search for lower electronic states, 2 runs (96 to 104 atoms): 131 to 272 s each on 16 vCPUs (AMD EPYC).", "optB88-vdW single point on a slab in our DFT code, with a search for lower electronic states, 2 runs (96 to 104 atoms): 81 to 105 s each on 16 vCPUs (AMD EPYC, Intel Xeon).", "RPBE single point on a slab in our DFT code, with a search for lower electronic states, 2 runs (96 to 104 atoms): 46 to 47 s each on 16 vCPUs (AMD EPYC, Intel Xeon).", "searches for saddles and their ends with a learned potential, and not DFT (104 atoms): 19 s on one shared H100.", "rev-vdW-DF2 force constants of an adsorbate by finite differences in our DFT code, 2 runs (104 atoms): 390 to 486 s each on 16 vCPUs (AMD EPYC, Intel Xeon)."]}